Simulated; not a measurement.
{"material": "amorphous Si₇₇Y₂₃ oxynitride with 47% N", "nominal_atomic_percent": {"N": 28.4, "O": 32.02, "Si": 30.48, "Y": 9.1}, "how_its_cells_were_made": "The learned potential PET-MAD-S 1.6 cooled 6 melts of about 98 atoms (starting temperature 3800 to 4400 K) at 83 to 96 K/ps, with its pressure corrected to DFT's, to 45% of their starting temperature, and then to 300 K in a few ps. VASP, in r²SCAN+rVV10 without spin, then relaxed each glass's atoms and volume at 0 K. Springs kept the hot anions from pairing. So fast a quench leaves more disorder than a real glass has, and the composition may really crystallise or unmix.", "cell": "Number 6 of 6. One cell's values scatter about the glass's.", "atoms_in_the_cell": {"N": 27, "O": 31, "Si": 29, "Y": 9}, "structure": {"method": "A learned potential's quench, last relaxed in r²SCAN+rVV10 by our DFT code.", "cubic_cell_side_angstrom": 10.559, "positions_angstrom": {"N": [[7.4, 8.89, 0.48], [10.19, 6.61, 6.05], [8.99, 10.23, 2.22], [8.01, 0.63, 9.71], [3.82, 5.39, 3.64], [6.21, 9.95, 5.86], [10.11, 2.63, 5.09], [4.79, 0.95, 3.82], [7.23, 9.2, 7.97], [9.08, 7.14, 8.93], [7.29, 2.39, 5.21], [2.6, 9.65, 9.78], [0.94, 4.38, 3.0], [1.94, 4.8, 5.63], [4.06, 1.1, 8.35], [1.38, 1.4, 8.32], [8.55, 4.07, 3.09], [8.65, 6.01, 1.01], [10.05, 8.24, 0.43], [2.76, 2.81, 3.41], [3.15, 2.02, 6.01], [2.45, 7.39, 6.21], [4.33, 8.94, 7.69], [5.7, 6.93, 6.6], [10.53, 4.99, 8.16], [0.02, 2.11, 2.47], [7.92, 5.28, 7.27]], "O": [[6.56, 6.65, 10.16], [1.39, 7.18, 9.32], [5.37, 4.32, 6.5], [2.29, 7.66, 1.31], [5.07, 4.87, 9.17], [8.25, 8.34, 5.59], [6.31, 9.31, 3.12], [0.98, 5.12, 0.26], [9.05, 2.24, 7.49], [6.83, 0.97, 1.99], [4.67, 5.17, 1.04], [6.66, 2.69, 8.42], [10.55, 8.82, 4.51], [8.88, 0.3, 5.9], [2.29, 10.11, 6.67], [3.93, 7.17, 9.9], [7.0, 5.14, 4.8], [2.07, 2.7, 0.68], [1.23, 6.76, 3.9], [8.71, 3.11, 9.92], [8.98, 6.83, 3.5], [0.2, 9.42, 8.56], [6.47, 5.95, 2.58], [5.9, 3.42, 3.05], [2.47, 4.56, 8.67], [5.43, 9.97, 9.91], [0.16, 0.34, 0.1], [4.07, 9.07, 4.84], [0.97, 9.73, 2.22], [2.15, 0.26, 4.12], [4.76, 2.17, 1.09]], "Si": [[8.76, 2.0, 5.9], [9.52, 7.65, 4.86], [1.28, 6.39, 5.51], [7.82, 9.69, 6.38], [2.47, 4.45, 4.0], [2.7, 1.02, 7.3], [9.38, 6.05, 7.5], [5.85, 8.51, 7.09], [5.46, 1.81, 2.45], [10.43, 8.05, 9.35], [1.15, 5.31, 9.28], [5.07, 5.11, 2.64], [8.09, 5.75, 2.56], [7.36, 9.86, 1.95], [8.08, 2.03, 8.84], [1.09, 0.05, 9.31], [5.06, 6.06, 10.27], [3.16, 1.49, 4.38], [10.29, 9.71, 1.23], [4.13, 10.09, 8.98], [5.42, 9.96, 4.36], [6.55, 5.51, 6.33], [2.59, 8.0, 10.33], [7.05, 9.84, 9.59], [7.23, 3.68, 4.16], [3.23, 8.82, 6.4], [8.29, 7.41, 0.08], [1.54, 2.88, 2.16], [10.13, 3.41, 3.53]], "Y": [[3.75, 5.66, 7.08], [0.39, 6.37, 1.83], [0.82, 3.28, 7.01], [7.44, 4.76, 9.33], [2.27, 8.6, 3.45], [8.89, 1.78, 1.06], [5.44, 2.13, 6.64], [10.52, 0.34, 3.99], [3.71, 2.95, 9.96]]}}, "density": {"method": "The volume that VASP's r²SCAN+rVV10 gave after the learned potential's quench.", "known_error": "It was 4% from the measured density (root mean square) in 45 oxide glasses and dense films.", "g_per_cm3": 3.51}, "thermal_conductivity": {"method": "Calculated by the harmonic theory of Allen and Feldman, in r²SCAN+rVV10 without spin, by our plane-wave PAW DFT code. That relaxed the cell's atoms again at its volume, to 0.003 eV/Å, and found its force constants by perturbation theory, at 500 eV and Γ. They were interpolated to 4×4×4 wavevectors, with the long-ranged forces of the Born charges. A mode's diffusivity sums its couplings to the others by the heat flux, and we gave that sum's delta function a Gaussian's standard deviation of 1.6 meV, which is four spacings of the lower half of the modes. The modes have Bose–Einstein statistics, and the structure is frozen at every temperature. Anharmonicity, the long free paths of sound waves, any electrons' heat and a film's interfaces are left out.", "known_error": "It usually reads low, and it failed its check on films. For about 55 bulk oxide glasses at room temperature, it gave a median 0.8 of the measured value, and 0.65 to 1.1 for eight in ten. About a quarter of those were measured as diffusivities, which we multiplied by our own heat capacities. For 19 oxide and nitride films the median was 0.8 too, but that range was 0.5 to 1.6, and it predicted the changes between one laboratory's films no better than assuming none. In–Zn and In–Ga–Zn oxides read 0.45 to 0.75, and no oxide of Hf or Zr could be checked. Other temperatures are nearly unchecked, and the cold values can be much lower still, as Si₃N₄'s was at 100 K.", "at_300_k_w_per_m_k": 0.895, "along_x_y_and_z_at_300_k_w_per_m_k": [0.986, 0.817, 0.883], "by_temperature_w_per_m_k": {"100 K": 0.389, "150 K": 0.576, "200 K": 0.714, "250 K": 0.817, "300 K": 0.895, "400 K": 1.0, "500 K": 1.07, "600 K": 1.11}}, "dielectric_response": {"method": "Perturbation theory in r²SCAN+rVV10 by our DFT code, on a shifted 2×2×2 mesh, with the ions' part from the harmonic modes at Γ. One soft mode can dominate that part in a cell.", "known_error": "These weren't themselves checked against measurements. In 356 oxide cells both constants were a median 2% above those of a method in VASP, whose static constant erred by about 25% against measured oxides. That one was 1.6 to 1.8 times too high for five of nine films with much La or Zr, and only 0.4 to 0.6 of the four highest measured constants, those of Nb₂O₅, SrTa₂O₆, LaLuO₃ and a bismuth borate.", "electronic_dielectric_constant": 3.56, "static_dielectric_constant": 9.76, "mean_born_charges_e": {"N": -2.37, "O": -2.05, "Si": 3.26, "Y": 3.68}}, "run_times": ["r²SCAN+rVV10 relaxation, perturbation theory with a field and Allen–Feldman sums in our DFT code (96 atoms): 359 s on 16 vCPUs (AMD EPYC)."]}